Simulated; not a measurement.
{"formula": "Y3Ag3TiS8", "space_group": "R-3m", "property": "Seebeck coefficient against doping and temperature", "of": {"carriers": "electrons"}, "method": {"name": "Boltzmann equation at a constant relaxation time, on HSE06's bands with spin–orbit coupling, as our own script fitted them to its levels and r²SCAN's", "program": "The DFT code and BoltzTraP2 26.3.1", "known_error": "In our tests on 16 doped crystals with gaps under 1 eV in r²SCAN, it missed 66 measured coefficients by 20 μV/K in the median, and nine in ten by under 70."}, "notes": ["BoltzTraP2 interpolated the bands from 281 k-points that symmetry leaves distinct, and misses further points near the edges by about 1 meV.", "Each mass is that of one parabolic band with as many electrons and the same conductivity or Seebeck coefficient.", "The values without an axis are for grains of all orientations side by side.", "While one sign of carrier conducts, the coefficient depends on how the relaxation time changes with energy, and not on its length. The second set of values has scattering in proportion to the density of states, which in doped crystals missed measurements by more, nearly always falling short, and sometimes had the wrong sign.", "Doping only moves the Fermi level in the static crystal's bands, which is crude at 10²¹ per cm³. Phonon drag and polarons are left out, and whether the crystal can be so doped or so heated isn't calculated.", "The remaining notes are on the crystal's structure and ground state.", "r²SCAN puts Cu's and Ag's filled d levels too high, so such a compound's gap is typically 0.6 to 1.1 eV too narrow, and can close."], "caution": "Some of these results are doubtful; see the notes after them.", "structure": {"cell": {"a": 7.798, "c": 18.936}, "sites": [["Ag", "9d", 0.5, 0, 0.5], ["Y", "9e", 0.5, 0, 0], ["Ti", "3a", 0, 0, 0], ["S", "6c", 0, 0, 0.2527], ["S", "18h", 0.1522, 0.8478, 0.0742]], "relaxed_in": "r²SCAN", "starting_structure": "a calculated one from the Alexandria database"}, "values": {"net_doping_per_cm3": [1e+18, 1e+19, 1e+20, 1e+21], "seebeck_coefficient_microvolt_per_K": {"300 K": [-706, -508, -313, -130], "600 K": [-772, -573, -375, -178], "900 K": [-798, -601, -403, -203]}, "seebeck_coefficient_with_scattering_by_density_of_states_microvolt_per_K": {"300 K": [-592, -395, -214, -92], "600 K": [-718, -520, -324, -143], "900 K": [-759, -568, -371, -178]}, "seebeck_coefficient_by_axis_microvolt_per_K": {"a": {"300 K": [-706, -508, -314, -132], "600 K": [-773, -574, -376, -179], "900 K": [-798, -602, -403, -203]}, "c": {"300 K": [-704, -505, -309, -122], "600 K": [-766, -568, -369, -172], "900 K": [-794, -600, -401, -203]}}, "conductivity_over_relaxation_time_1e18_per_ohm_m_s": {"300 K": [0.015, 0.15, 1.4, 13], "600 K": [0.011, 0.11, 1.1, 9.5], "900 K": [0.0081, 0.081, 0.8, 7.4]}, "conductivity_over_relaxation_time_by_axis_1e18_per_ohm_m_s": {"a": {"300 K": [0.018, 0.18, 1.8, 15], "600 K": [0.013, 0.13, 1.3, 12], "900 K": [0.01, 0.1, 1.0, 9.2]}, "c": {"300 K": [0.008, 0.08, 0.79, 6.7], "600 K": [0.0056, 0.056, 0.55, 4.9], "900 K": [0.0042, 0.042, 0.42, 3.8]}}, "undoped_seebeck_coefficient_microvolt_per_K": {"900 K": 693}, "undoped_seebeck_coefficient_with_scattering_by_density_of_states_microvolt_per_K": {"900 K": 924}, "undoped_seebeck_coefficient_by_axis_microvolt_per_K": {"a": {"900 K": 593}, "c": {"900 K": 884}}, "undoped_conductivity_over_relaxation_time_1e18_per_ohm_m_s": {"900 K": 0.00071}, "undoped_conductivity_over_relaxation_time_by_axis_1e18_per_ohm_m_s": {"a": {"900 K": 0.0007}, "c": {"900 K": 0.00073}}, "undoped_carriers_of_each_sign_per_cm3": {"900 K": 1.5e+16}, "fermi_level_above_the_conduction_band_bottom_eV": {"300 K": [-0.14, -0.08, -0.01, 0.06], "600 K": [-0.34, -0.23, -0.11, 0.03], "900 K": [-0.57, -0.39, -0.21, -0.02]}, "conductivity_mass_in_electron_masses": {"300 K": [1.9, 1.9, 2.0, 2.2], "600 K": [2.7, 2.7, 2.7, 3.0], "900 K": [3.5, 3.5, 3.5, 3.8]}, "seebeck_mass_in_electron_masses": {"300 K": [5.2, 5.2, 5.2, 5.0], "600 K": [4.3, 4.3, 4.3, 3.9], "900 K": [3.6, 3.6, 3.5, 3.3]}, "highest_power_factor_over_relaxation_time_1e10_W_per_m_K2_s": {"300 K": 23, "600 K": 30, "900 K": 31}, "doping_at_that_power_factor_per_cm3": {"300 K": 6e+20, "600 K": 9e+20, "900 K": 1e+21}, "seebeck_coefficient_at_that_power_factor_microvolt_per_K": {"300 K": -168, "600 K": -191, "900 K": -203}, "gap_of_these_bands_eV": 1.7}, "ground_state": {"method": "r²SCAN", "program": "dft", "energy_above_hull_meV_per_atom": 65, "magnetic_order": "none"}, "notes_on_the_results": {"notes": ["The bands are r²SCAN's, corrected by a fit to HSE06's own levels at 34 k-points. Near the edges the fit misses a point that is left out of it by about 6 meV, on average.", "The bands have a gap of 1.70 eV, against a gap of 0.90 eV in r²SCAN with spin–orbit coupling.", "Within 0.3 eV of their bottom, the conduction bands have minima at the zone-boundary point k = (0, 0, 1.5) (one valley), at the zone-boundary point k = (0, 0.5, 1) (3 valleys, 0.02 eV higher), at Γ (one valley, shared by 2 bands, 0.04 eV higher) and at Γ (one valley, 0.09 eV higher). Here k is in the reciprocal axes of the conventional cell. Valleys with a barrier of under 15 meV between them count as one.", "The undoped values hang on the gap, and the coefficient above all on the assumption that electrons and holes have the same relaxation time. At 900 K they hold only for a perfect crystal, since a real one's defects can outnumber so few carriers. At 900 K the coefficient can be tens of μV/K off, since the sums count no state over 18 kT from the Fermi level. At 300 and 600 K the gap is too wide for the sums to give them.", "The highest power factor is sought among the dopings of 10¹⁷ to 10²¹ per cm³ that give the coefficient the carriers' own sign, and leave the Fermi level within 0.5 eV of the gap. At 900 K it is still rising at one of those limits."]}, "run_times": {"this_property": ["r²SCAN+SOC single point with band energies, 8 runs (15 atoms, 4×4×4 k-mesh): from 7 s (bands at 6 k-points) to 60 s (bands at 19 k-points) on 16 vCPUs, summing to 4.8 min.", "Gaussian-process model of a hybrid's correction to the bands, 3 runs: 1 to 2 s each on 4 vCPUs (Intel Xeon), summing to 5 s.", "HSE06+SOC single point with band energies, 3 runs (15 atoms, 16 k-points, light settings): from 2.2 min (bands at 12 k-points) to 2.8 min (bands at 9 k-points) on 32 vCPUs (Intel Xeon), summing to 7.3 min.", "BoltzTraP2, band interpolation and Boltzmann transport (15 atoms, 10 bands, 281 irreducible k-points): 3 s on 4 vCPUs (Intel Xeon).", "BoltzTraP2, band interpolation and search for valleys (15 atoms, 10 bands, 281 irreducible k-points): 2 s on 4 vCPUs (Intel Xeon).", "Together these used 5.2 vCPU-hours."]}}